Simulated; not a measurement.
{"material": "amorphous Hf₇₉Zr₁₅Ba₆ oxide", "nominal_atomic_percent": {"Ba": 2.04, "Hf": 26.87, "O": 65.99, "Zr": 5.1}, "how_its_cells_were_made": "The learned potential PET-MAD-S 1.6 cooled 6 melts of about 100 atoms (starting temperature 4200 to 4500 K) at 93 to 99 K/ps, with its pressure corrected to DFT's, to 45% of their starting temperature, and then to 300 K in a few ps. VASP, in r²SCAN+rVV10 without spin, then relaxed each glass's atoms and volume at 0 K. Springs kept the hot anions from pairing. So fast a quench leaves more disorder than a real glass has, and the composition may really crystallise or unmix.", "cells": 6, "density": {"method": "The volume that VASP's r²SCAN+rVV10 gave after the learned potential's quench.", "known_error": "It was 4% from the measured density (root mean square) in 45 oxide glasses and dense films.", "g_per_cm3": 8.55}, "thermal_conductivity": {"method": "Calculated by the harmonic theory of Allen and Feldman, in r²SCAN+rVV10 without spin, by our plane-wave PAW DFT code. That relaxed each cell's atoms again at its volume, to 0.003 eV/Å, and found its force constants by perturbation theory, at 500 eV and Γ. They were interpolated to 4×4×4 wavevectors, with the long-ranged forces of the Born charges. A mode's diffusivity sums its couplings to the others by the heat flux, and we gave that sum's delta function a Gaussian's standard deviation of 1.1 meV, which is four spacings of the lower half of the modes. The modes have Bose–Einstein statistics, and the structure is frozen at every temperature. Anharmonicity, the long free paths of sound waves, any electrons' heat and a film's interfaces are left out.", "known_error": "It usually reads low, and it failed its check on films. For about 55 bulk oxide glasses at room temperature, it gave a median 0.8 of the measured value, and 0.65 to 1.1 for eight in ten. About a quarter of those were measured as diffusivities, which we multiplied by our own heat capacities. For 19 oxide and nitride films the median was 0.8 too, but that range was 0.5 to 1.6, and it predicted the changes between one laboratory's films no better than assuming none. In–Zn and In–Ga–Zn oxides read 0.45 to 0.75, and no oxide of Hf or Zr could be checked. Other temperatures are nearly unchecked, and the cold values can be much lower still, as Si₃N₄'s was at 100 K.", "numerical_tests": "In tests on three to fourteen oxide cells each, other k-points, a higher cutoff or HSE06 moved the value at 300 K by under 2%. Twice the atoms moved Al₂O₃'s by 2%, and SiO₂'s by −1 ± 8%. VASP's force constants, with our own sum, agreed within 3% in two cells.", "cautions": ["Some of these results are doubtful; see the notes after them."], "at_300_k_w_per_m_k": 0.813, "its_standard_error_over_the_cells": 0.007, "by_cell_at_300_k_w_per_m_k": {"1": 0.812, "2": 0.796, "3": 0.818, "4": 0.795, "5": 0.838, "6": 0.82}, "thermal_diffusivity_at_300_k_mm2_per_s": 0.329, "by_temperature_w_per_m_k": {"100 K": 0.401, "150 K": 0.552, "200 K": 0.668, "250 K": 0.753, "300 K": 0.813, "400 K": 0.889, "500 K": 0.931, "600 K": 0.956}, "notes_on_the_results": {"cautions": ["In cells 3 and 5, some interpolated modes away from Γ are imaginary, and are left out."]}}, "minimum_thermal_conductivity": {"method": "Cahill and Pohl's formula, for comparison, with the speeds of sound from Voigt's averages of VASP's r²SCAN+rVV10 elastic constants. For those a learned potential proposed how the ions follow a strain.", "known_error": "For about 75 oxides and nitrides, the value at 300 K was a median 1.0 times the measured one, and 0.7 to 1.6 for eight in ten. Such cells' Young's moduli average about a fifth under the measured ones, so the speeds are probably a tenth low.", "longitudinal_and_transverse_speeds_km_per_s": [4.75, 2.39], "at_300_k_w_per_m_k": 0.88, "at_high_temperature_w_per_m_k": 0.97}, "thermodynamics": {"method": "Our harmonic sums over the same r²SCAN+rVV10 modes of our DFT code, at constant volume.", "known_error": "They weren't checked against measurements. They leave out anharmonicity, expansion, the glass transition and the configurational entropy.", "heat_capacity_j_per_g_k": {"100 K": 0.124, "150 K": 0.183, "200 K": 0.229, "250 K": 0.264, "300 K": 0.289, "400 K": 0.321, "500 K": 0.339, "600 K": 0.35}, "vibrational_entropy_at_300_k_j_per_k_and_mole_of_atoms": 20.8, "zero_point_energy_mev_per_atom": 66.2}, "vibrations": {"method": "Our sums over the same harmonic r²SCAN+rVV10 modes and Allen–Feldman diffusivities of our DFT code, with the cells pooled. A participation ratio is 1 where all atoms share a mode's energy equally.", "known_error": "They weren't checked against measurements. In four cells of various glasses, VASP's wavenumbers agreed within about 5 cm⁻¹ (root mean square). So small a cell describes the lowest band poorly, and overstates a localised mode's participation ratio.", "columns": ["per cent of the modes", "their mean diffusivity in mm²/s", "per cent of the conductivity at 300 K", "their mean participation ratio at Γ", "per cent of the infrared intensity at Γ, by the Born charges of every cell"], "by_wavenumber_per_cm": {"0 to 50": [2.1, 0.769, 6.3, 0.15, 0.2], "50 to 100": [8.8, 0.437, 15.1, 0.22, 0.9], "100 to 150": [10.3, 0.371, 14.8, 0.27, 1.8], "150 to 200": [8.9, 0.327, 11.0, 0.32, 3.8], "200 to 250": [8.3, 0.261, 7.9, 0.35, 5.7], "250 to 300": [6.8, 0.26, 6.1, 0.34, 10.3], "300 to 350": [6.6, 0.292, 6.3, 0.34, 16.2], "350 to 400": [6.8, 0.311, 6.4, 0.35, 15.1], "400 to 450": [7.1, 0.322, 6.5, 0.35, 12.4], "450 to 500": [7.2, 0.303, 5.7, 0.33, 9.9], "500 to 550": [6.5, 0.278, 4.4, 0.3, 7.4], "550 to 600": [5.8, 0.269, 3.5, 0.29, 7.0], "600 to 650": [3.9, 0.284, 2.2, 0.27, 3.0], "650 to 700": [3.1, 0.278, 1.5, 0.27, 1.8], "700 to 750": [3.4, 0.283, 1.5, 0.24, 1.8], "750 to 800": [2.6, 0.18, 0.7, 0.15, 1.4], "800 to 850": [1.4, 0.086, 0.1, 0.07, 0.8], "850 to 900": [0.4, 0.062, 0.0, 0.03, 0.5]}}, "dielectric_response": {"method": "Perturbation theory in r²SCAN+rVV10 by our DFT code, on a shifted 2×2×2 mesh, with the ions' part from the harmonic modes at Γ. One soft mode can dominate that part in a cell, so these are medians over every cell.", "known_error": "These weren't themselves checked against measurements. In 356 oxide cells both constants were a median 2% above those of a method in VASP, whose static constant erred by about 25% against measured oxides. That one was 1.6 to 1.8 times too high for five of nine films with much La or Zr, and only 0.4 to 0.6 of the four highest measured constants, those of Nb₂O₅, SrTa₂O₆, LaLuO₃ and a bismuth borate.", "electronic_dielectric_constant": 4.34, "static_dielectric_constant": 20.4, "mean_born_charges_e": {"Ba": 2.92, "Hf": 4.95, "O": -2.5, "Zr": 5.05}}, "run_times": ["r²SCAN+rVV10 relaxation, perturbation theory with a field and Allen–Feldman sums in our DFT code, 6 runs (100 atoms): 778 to 1,006 s each on 16 vCPUs (AMD EPYC)."]}